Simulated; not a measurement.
{"material": "amorphous SiO₂ on 3C-SiC", "family": "amorphous insulators on silicon, germanium and other cubic channels", "design": {"channel": "3C-SiC", "host": "Si", "guest": null, "share": 0.5, "nitrogen": 0}, "what": "one periodic stack of amorphous SiO₂ and 3C-SiC(001), with two interfaces", "formula": "C60O82Si101", "method": "A stack is periodic, with two abrupt interfaces on 3C-SiC(001), and has no native oxide, interlayer, hydrogen or fixed charge. Both of the channel's faces end in Si. The insulator has just enough extra anions to take the electrons of the faces' cut bonds. The insulator was melted and quenched between the faces by the learned potential PET-MAD, with every mass set to 25 u, under restraints that keep the channel whole, its back bonds free of anions, the anions apart and the film unpolarised. Then r²SCAN relaxed it for up to about eight steps at one k-point, with the channel's inner planes held, and lined up the two sides by the potentials at their atoms. The insulator's edges are medians over 6 cells of the glass alone, which PET-MAD quenched and r²SCAN relaxed. They are from PBE0 with 1/ε∞ of exact exchange, in one snapshot of PET-MAD's zero-point and 300 K vibrations. The channel's edges are HSE06's at r²SCAN's lattice, with the valence edge raised as spin–orbit coupling raises r²SCAN's. The code is our DFT code, but for the channel's lattice and spin–orbit shift and the glass's ε∞, which are VASP's.", "check_against_measurements": {"summary": "This method failed its check, against internal photoemission from one group on 12 channels and photoemission from seven groups on silicon. Between channels, a change in the insulator's conduction edge over the channel's valence edge was 0.68 eV off (root mean square), where 0.5 was allowed and predicting no change gives 0.70. A change of insulator was 0.69 eV off for electrons, against 0.64, and 0.87 for holes, against 0.92. Without silica, both were about twice as far off as predicting no change. Against internal photoemission, the conduction edges of insulators other than silica lay 0.5 eV too low on silicon, on average, and 0.5 eV too high on germanium. Barriers for holes were 0.7 eV too high on average, and Al₂O₃'s and HfO₂'s on silicon 0.9 to 2.3 eV too high. Nine of the alloy channels weren't compared, SiGe among them. The channel's gap, which the barrier for electrons subtracts, is unchecked, as are the density, the permittivity and the bonds.", "properties": {}}, "caveats": ["The potential feels no long-range field, and it sets where the ions near the interface end up, and so the interface's dipole. Melting eight pairs again in r²SCAN moved their mean barriers by up to 0.7 eV, and the standard errors leave that out.", "A stack has a gap if r²SCAN gives it over 0.3 eV at its one k-point. The others are averaged in, and the mean is unsound if they are the majority.", "By our own rule, a cell is partly crystallised if its cations' strongest Bragg peak is over half a perfect crystal's. Glassy ones have 0.15 to 0.4 of it, and some lie between.", "The hybrid's gaps of these glasses can miss those of real films by about 2 eV either way. Silica's is 9.9 eV against a measured 8.9 (Afanas'ev and Stesmans, 2000)."], "against_photoemission": "In this design's mean, the insulator's conduction edge over the channel's valence edge is 0.31 eV below one group's measured value, and the barrier for holes is 1.24 eV above what follows from that group's gap of the insulator.", "this_stack": {"electron_barrier_ev": 3.94, "hole_barrier_ev": 3.669, "r2scan_gap_at_one_k_point_ev": 2.651}, "mean_of_all_stacks": {"electron_barrier_ev": 3.473, "hole_barrier_ev": 4.136, "percent_with_a_gap": 100.0}, "partly_crystallised": false, "strongest_bragg_peak_of_the_cations": 0.366, "mean_atom_of_the_channel_faces": {"bonds_to_insulator_anions": 2.0, "bonds_to_insulator_cations": 0.0, "bonds_along_the_face": 0.0, "share_with_under_four_bonds": 0.0}, "largest_force_left_ev_angstrom": 0.075, "quench_ps": 13.8, "structure_from_learned_potential": {"lattice_angstrom": [[8.708, 4.354, 0.0], [-4.354, 8.708, 0.0], [0.0, 0.0, 31.394]], "sites_fractional": [["Si", 0.0119, 0.0203, 0.4199], ["Si", 0.2915, 0.0988, 0.4097], ["Si", 0.2185, 0.4068, 0.4128], ["Si", 0.5046, 0.5031, 0.4145], ["Si", 0.3777, 0.7948, 0.4125], ["Si", 0.6618, 0.876, 0.416], ["Si", 0.5737, 0.189, 0.4208], ["Si", 0.9296, 0.3321, 0.4243], ["Si", 0.7967, 0.6042, 0.4151], ["Si", 0.0917, 0.7008, 0.4143], ["C", 0.2513, 0.254, 0.3784], ["C", 0.3417, 0.9469, 0.3784], ["C", 0.4456, 0.6481, 0.38], ["C", 0.555, 0.3455, 0.3839], ["C", 0.6458, 0.0455, 0.386], ["C", 0.7405, 0.7472, 0.3796], ["C", 0.8537, 0.4527, 0.3833], ["C", 0.9491, 0.1641, 0.3861], ["C", 0.0397, 0.858, 0.3838], ["C", 0.151, 0.5533, 0.3803], ["Si", 0.0973, 0.2039, 0.3467], ["Si", 0.1918, 0.8995, 0.3459], ["Si", 0.2985, 0.5998, 0.3454], ["Si", 0.4038, 0.3003, 0.3461], ["Si", 0.4974, 0.9983, 0.3465], ["Si", 0.5953, 0.6975, 0.3452], ["Si", 0.704, 0.3971, 0.3483], ["Si", 0.7991, 0.1023, 0.3501], ["Si", 0.8941, 0.8027, 0.3474], ["Si", 0.0004, 0.5005, 0.3465], ["C", 0.15, 0.05, 0.3121], ["C", 0.45, 0.15, 0.3121], ["C", 0.35, 0.45, 0.3121], ["C", 0.65, 0.55, 0.3121], ["C", 0.55, 0.85, 0.3121], ["C", 0.85, 0.95, 0.3121], ["C", 0.75, 0.25, 0.3121], ["C", 0.05, 0.35, 0.3121], ["C", 0.95, 0.65, 0.3121], ["C", 0.25, 0.75, 0.3121], ["Si", 0.0, 0.0, 0.2774], ["Si", 0.3, 0.1, 0.2774], ["Si", 0.2, 0.4, 0.2774], ["Si", 0.5, 0.5, 0.2774], ["Si", 0.4, 0.8, 0.2774], ["Si", 0.7, 0.9, 0.2774], ["Si", 0.6, 0.2, 0.2774], ["Si", 0.9, 0.3, 0.2774], ["Si", 0.8, 0.6, 0.2774], ["Si", 0.1, 0.7, 0.2774], ["C", 0.25, 0.25, 0.2427], ["C", 0.35, 0.95, 0.2427], ["C", 0.45, 0.65, 0.2427], ["C", 0.55, 0.35, 0.2427], ["C", 0.65, 0.05, 0.2427], ["C", 0.75, 0.75, 0.2427], ["C", 0.85, 0.45, 0.2427], ["C", 0.95, 0.15, 0.2427], ["C", 0.05, 0.85, 0.2427], ["C", 0.15, 0.55, 0.2427], ["Si", 0.1, 0.2, 0.208], ["Si", 0.2, 0.9, 0.208], ["Si", 0.3, 0.6, 0.208], ["Si", 0.4, 0.3, 0.208], ["Si", 0.5, 1.0, 0.208], ["Si", 0.6, 0.7, 0.208], ["Si", 0.7, 0.4, 0.208], ["Si", 0.8, 0.1, 0.208], ["Si", 0.9, 0.8, 0.208], ["Si", 1.0, 0.5, 0.208], ["C", 0.15, 0.05, 0.1734], ["C", 0.45, 0.15, 0.1734], ["C", 0.35, 0.45, 0.1734], ["C", 0.65, 0.55, 0.1734], ["C", 0.55, 0.85, 0.1734], ["C", 0.85, 0.95, 0.1734], ["C", 0.75, 0.25, 0.1734], ["C", 0.05, 0.35, 0.1734], ["C", 0.95, 0.65, 0.1734], ["C", 0.25, 0.75, 0.1734], ["Si", 0.0, 0.0, 0.1387], ["Si", 0.3, 0.1, 0.1387], ["Si", 0.2, 0.4, 0.1387], ["Si", 0.5, 0.5, 0.1387], ["Si", 0.4, 0.8, 0.1387], ["Si", 0.7, 0.9, 0.1387], ["Si", 0.6, 0.2, 0.1387], ["Si", 0.9, 0.3, 0.1387], ["Si", 0.8, 0.6, 0.1387], ["Si", 0.1, 0.7, 0.1387], ["C", 0.25, 0.25, 0.104], ["C", 0.35, 0.95, 0.104], ["C", 0.45, 0.65, 0.104], ["C", 0.55, 0.35, 0.104], ["C", 0.65, 0.05, 0.104], ["C", 0.75, 0.75, 0.104], ["C", 0.85, 0.45, 0.104], ["C", 0.95, 0.15, 0.104], ["C", 0.05, 0.85, 0.104], ["C", 0.15, 0.55, 0.104], ["Si", 0.0976, 0.1985, 0.0674], ["Si", 0.2033, 0.903, 0.0677], ["Si", 0.3005, 0.6029, 0.0713], ["Si", 0.3979, 0.298, 0.0689], ["Si", 0.4991, 0.0027, 0.0667], ["Si", 0.6003, 0.7028, 0.0718], ["Si", 0.7002, 0.3976, 0.0701], ["Si", 0.8009, 0.0992, 0.0669], ["Si", 0.9021, 0.7993, 0.0709], ["Si", 0.9999, 0.4981, 0.0713], ["C", 0.1499, 0.0502, 0.0282], ["C", 0.4442, 0.151, 0.0278], ["C", 0.3465, 0.4533, 0.0385], ["C", 0.6499, 0.5527, 0.04], ["C", 0.5561, 0.8494, 0.0348], ["C", 0.856, 0.9444, 0.0335], ["C", 0.7483, 0.2496, 0.0301], ["C", 0.045, 0.3524, 0.0345], ["C", 0.954, 0.6482, 0.0386], ["C", 0.2586, 0.7513, 0.0347], ["Si", 0.0084, 0.9632, 0.9965], ["Si", 0.2825, 0.1287, 0.9887], ["Si", 0.1974, 0.4136, 0.004], ["Si", 0.4982, 0.5081, 0.0078], ["Si", 0.4166, 0.7826, 0.9999], ["Si", 0.7125, 0.8769, 0.0005], ["Si", 0.5868, 0.2317, 0.9948], ["Si", 0.893, 0.3289, 0.9974], ["Si", 0.7992, 0.6022, 0.0075], ["Si", 0.1064, 0.6868, 0.0047], ["O", 0.6259, 0.0903, 0.7854], ["O", 0.706, 0.0028, 0.5197], ["Si", 0.6492, 0.9268, 0.7776], ["Si", 0.0362, 0.1542, 0.5628], ["O", 0.2017, 0.6812, 0.6463], ["Si", 0.9306, 0.8367, 0.744], ["O", 0.1507, 0.5505, 0.9774], ["O", 0.8509, 0.7092, 0.8655], ["O", 0.5781, 0.4473, 0.6039], ["O", 0.6089, 0.3568, 0.7716], ["O", 0.7273, 0.2438, 0.626], ["Si", 0.2019, 0.6261, 0.5971], ["O", 0.0132, 0.9513, 0.6469], ["O", 0.1304, 0.4759, 0.5915], ["O", 0.5856, 0.2143, 0.5557], ["O", 0.7947, 0.1135, 0.8942], ["O", 0.1527, 0.0682, 0.5365], ["O", 0.4292, 0.0621, 0.5155], ["O", 0.2479, 0.0009, 0.854], ["Si", 0.4857, 0.8381, 0.9085], ["O", 0.9699, 0.0208, 0.9506], ["O", 0.7552, 0.7313, 0.9791], ["O", 0.3543, 0.7829, 0.8846], ["O", 0.2635, 0.446, 0.8157], ["O", 0.1101, 0.7677, 0.8575], ["Si", 0.8286, 0.9343, 0.4922], ["O", 0.8398, 0.4746, 0.9783], ["Si", 0.2173, 0.3346, 0.598], ["Si", 0.3441, 0.7134, 0.6722], ["Si", 0.9257, 0.5618, 0.7314], ["O", 0.7489, 0.9858, 0.6427], ["O", 0.6367, 0.197, 0.4694], ["O", 0.3054, 0.2718, 0.5579], ["Si", 0.9611, 0.7231, 0.5519], ["O", 0.6482, 0.5565, 0.439], ["O", 0.2489, 0.0412, 0.6756], ["O", 0.7689, 0.3944, 0.5525], ["O", 0.0835, 0.3107, 0.7725], ["Si", 0.8836, 0.9416, 0.6149], ["Si", 0.413, 0.7465, 0.7619], ["O", 0.516, 0.8729, 0.7518], ["O", 0.3336, 0.0201, 0.5936], ["O", 0.2372, 0.7475, 0.439], ["Si", 0.0878, 0.025, 0.6868], ["O", 0.5036, 0.1028, 0.6499], ["Si", 0.2273, 0.1182, 0.8898], ["Si", 0.6665, 0.3229, 0.585], ["O", 0.9578, 0.7761, 0.7912], ["O", 0.7554, 0.8417, 0.4567], ["Si", 0.6834, 0.2148, 0.756], ["O", 0.7851, 0.5572, 0.7601], ["Si", 0.658, 0.0622, 0.9191], ["O", 0.8465, 0.2269, 0.7634], ["O", 0.9353, 0.5719, 0.5302], ["O", 0.588, 0.1823, 0.9456], ["Si", 0.3108, 0.1043, 0.5498], ["Si", 0.1122, 0.4592, 0.794], ["Si", 0.939, 0.1434, 0.9185], ["O", 0.3128, 0.2499, 0.873], ["Si", 0.6378, 0.5192, 0.7814], ["O", 0.0558, 0.9338, 0.7291], ["Si", 0.5873, 0.1194, 0.5138], ["O", 0.9473, 0.6486, 0.4383], ["O", 0.3325, 0.3706, 0.6338], ["O", 0.0624, 0.8168, 0.9769], ["O", 0.3171, 0.7857, 0.8023], ["O", 0.7023, 0.9652, 0.9582], ["O", 0.93, 0.269, 0.9513], ["O", 0.4527, 0.6351, 0.9788], ["O", 0.2701, 0.0705, 0.9388], ["O", 0.1636, 0.0544, 0.4394], ["O", 0.4333, 0.8734, 0.9572], ["Si", 0.8952, 0.4107, 0.5206], ["O", 0.5119, 0.8446, 0.4391], ["O", 0.9294, 0.4155, 0.7069], ["O", 0.9351, 0.8365, 0.5157], ["O", 0.8558, 0.3754, 0.4703], ["O", 0.5454, 0.3842, 0.9791], ["O", 0.0879, 0.36, 0.4415], ["O", 0.4211, 0.1468, 0.4369], ["O", 0.8748, 0.7878, 0.5929], ["O", 0.6533, 0.5611, 0.8314], ["O", 0.9185, 0.711, 0.7092], ["O", 0.7845, 0.9149, 0.7475], ["O", 0.6099, 0.7329, 0.8984], ["O", 0.0262, 0.1741, 0.6986], ["Si", 0.3736, 0.0043, 0.643], ["Si", 0.973, 0.2782, 0.7344], ["O", 0.3103, 0.73, 0.7219], ["O", 0.0781, 0.5631, 0.7549], ["O", 0.1218, 0.7287, 0.5659], ["O", 0.6717, 0.1782, 0.7056], ["O", 0.5434, 0.9864, 0.8908], ["Si", 0.9826, 0.6931, 0.8353], ["Si", 0.2563, 0.836, 0.8476], ["Si", 0.3337, 0.4075, 0.8609], ["O", 0.0663, 0.1632, 0.887], ["O", 0.3598, 0.4538, 0.4391], ["O", 0.2431, 0.2863, 0.9747], ["O", 0.3638, 0.5972, 0.587], ["O", 0.4169, 0.8477, 0.6525], ["O", 0.5055, 0.6076, 0.7657], ["Si", 0.4373, 0.4982, 0.623], ["O", 0.66, 0.834, 0.8205], ["O", 0.9983, 0.2868, 0.5338], ["O", 0.9178, 0.0388, 0.463], ["Si", 0.6893, 0.7074, 0.854], ["O", 0.9113, 0.055, 0.5768], ["Si", 0.6654, 0.1249, 0.6569], ["O", 0.1037, 0.216, 0.6071], ["O", 0.4531, 0.5876, 0.666], ["O", 0.4139, 0.5069, 0.8881], ["O", 0.0147, 0.5277, 0.8308]]}, "structure_after_r2scan": {"lattice_angstrom": [[8.708, 4.354, 0.0], [-4.354, 8.708, 0.0], [0.0, 0.0, 31.394]], "sites_fractional": [["Si", 0.0152, 0.0178, 0.4193], ["Si", 0.2941, 0.0995, 0.4098], ["Si", 0.2195, 0.4067, 0.4127], ["Si", 0.5053, 0.5022, 0.4144], ["Si", 0.3789, 0.7949, 0.4123], ["Si", 0.6638, 0.8748, 0.4164], ["Si", 0.5763, 0.1866, 0.4206], ["Si", 0.9312, 0.3293, 0.424], ["Si", 0.7978, 0.6032, 0.415], ["Si", 0.0933, 0.7004, 0.4139], ["C", 0.2523, 0.254, 0.3784], ["C", 0.3429, 0.9472, 0.3783], ["C", 0.4466, 0.6479, 0.3799], ["C", 0.5559, 0.3443, 0.384], ["C", 0.6471, 0.0441, 0.3859], ["C", 0.7421, 0.7472, 0.3798], ["C", 0.8544, 0.4512, 0.3835], ["C", 0.9495, 0.1627, 0.3864], ["C", 0.0414, 0.8575, 0.3834], ["C", 0.1519, 0.5529, 0.3801], ["Si", 0.0981, 0.2039, 0.3469], ["Si", 0.1931, 0.8998, 0.3459], ["Si", 0.2993, 0.5999, 0.3455], ["Si", 0.4044, 0.2999, 0.3462], ["Si", 0.4982, 0.998, 0.3467], ["Si", 0.5963, 0.6978, 0.3455], ["Si", 0.7043, 0.3969, 0.3484], ["Si", 0.7996, 0.1017, 0.3502], ["Si", 0.8949, 0.8024, 0.3474], ["Si", 0.0009, 0.5002, 0.3468], ["C", 0.15, 0.05, 0.3121], ["C", 0.45, 0.15, 0.3121], ["C", 0.35, 0.45, 0.3121], ["C", 0.65, 0.55, 0.3121], ["C", 0.55, 0.85, 0.3121], ["C", 0.85, 0.95, 0.3121], ["C", 0.75, 0.25, 0.3121], ["C", 0.05, 0.35, 0.3121], ["C", 0.95, 0.65, 0.3121], ["C", 0.25, 0.75, 0.3121], ["Si", 0.0, 0.0, 0.2774], ["Si", 0.3, 0.1, 0.2774], ["Si", 0.2, 0.4, 0.2774], ["Si", 0.5, 0.5, 0.2774], ["Si", 0.4, 0.8, 0.2774], ["Si", 0.7, 0.9, 0.2774], ["Si", 0.6, 0.2, 0.2774], ["Si", 0.9, 0.3, 0.2774], ["Si", 0.8, 0.6, 0.2774], ["Si", 0.1, 0.7, 0.2774], ["C", 0.25, 0.25, 0.2427], ["C", 0.35, 0.95, 0.2427], ["C", 0.45, 0.65, 0.2427], ["C", 0.55, 0.35, 0.2427], ["C", 0.65, 0.05, 0.2427], ["C", 0.75, 0.75, 0.2427], ["C", 0.85, 0.45, 0.2427], ["C", 0.95, 0.15, 0.2427], ["C", 0.05, 0.85, 0.2427], ["C", 0.15, 0.55, 0.2427], ["Si", 0.1, 0.2, 0.208], ["Si", 0.2, 0.9, 0.208], ["Si", 0.3, 0.6, 0.208], ["Si", 0.4, 0.3, 0.208], ["Si", 0.5, 1.0, 0.208], ["Si", 0.6, 0.7, 0.208], ["Si", 0.7, 0.4, 0.208], ["Si", 0.8, 0.1, 0.208], ["Si", 0.9, 0.8, 0.208], ["Si", 1.0, 0.5, 0.208], ["C", 0.15, 0.05, 0.1734], ["C", 0.45, 0.15, 0.1734], ["C", 0.35, 0.45, 0.1734], ["C", 0.65, 0.55, 0.1734], ["C", 0.55, 0.85, 0.1734], ["C", 0.85, 0.95, 0.1734], ["C", 0.75, 0.25, 0.1734], ["C", 0.05, 0.35, 0.1734], ["C", 0.95, 0.65, 0.1734], ["C", 0.25, 0.75, 0.1734], ["Si", 0.0, 0.0, 0.1387], ["Si", 0.3, 0.1, 0.1387], ["Si", 0.2, 0.4, 0.1387], ["Si", 0.5, 0.5, 0.1387], ["Si", 0.4, 0.8, 0.1387], ["Si", 0.7, 0.9, 0.1387], ["Si", 0.6, 0.2, 0.1387], ["Si", 0.9, 0.3, 0.1387], ["Si", 0.8, 0.6, 0.1387], ["Si", 0.1, 0.7, 0.1387], ["C", 0.25, 0.25, 0.104], ["C", 0.35, 0.95, 0.104], ["C", 0.45, 0.65, 0.104], ["C", 0.55, 0.35, 0.104], ["C", 0.65, 0.05, 0.104], ["C", 0.75, 0.75, 0.104], ["C", 0.85, 0.45, 0.104], ["C", 0.95, 0.15, 0.104], ["C", 0.05, 0.85, 0.104], ["C", 0.15, 0.55, 0.104], ["Si", 0.0978, 0.1986, 0.0675], ["Si", 0.2035, 0.9022, 0.0676], ["Si", 0.3011, 0.6025, 0.0709], ["Si", 0.3981, 0.2978, 0.0688], ["Si", 0.4993, 0.0018, 0.0667], ["Si", 0.6004, 0.702, 0.0715], ["Si", 0.7005, 0.397, 0.0697], ["Si", 0.8012, 0.0988, 0.0669], ["Si", 0.9022, 0.7987, 0.0708], ["Si", 0.9998, 0.4979, 0.071], ["C", 0.1502, 0.0499, 0.0291], ["C", 0.4447, 0.1496, 0.028], ["C", 0.3466, 0.4525, 0.0383], ["C", 0.6496, 0.5518, 0.0398], ["C", 0.5559, 0.8489, 0.0346], ["C", 0.8562, 0.944, 0.034], ["C", 0.7494, 0.248, 0.0296], ["C", 0.0452, 0.352, 0.0345], ["C", 0.9541, 0.6477, 0.0384], ["C", 0.2593, 0.7511, 0.0341], ["Si", 0.0087, 0.9641, 0.9976], ["Si", 0.2831, 0.1268, 0.9901], ["Si", 0.1975, 0.4122, 0.0038], ["Si", 0.4987, 0.5056, 0.0075], ["Si", 0.4183, 0.7812, 0.9992], ["Si", 0.7136, 0.8772, 0.0009], ["Si", 0.5871, 0.2283, 0.9947], ["Si", 0.8948, 0.3281, 0.997], ["Si", 0.7993, 0.6014, 0.0074], ["Si", 0.1061, 0.6869, 0.0044], ["O", 0.6468, 0.075, 0.786], ["O", 0.7205, 0.9991, 0.5213], ["Si", 0.6708, 0.9115, 0.7783], ["Si", 0.0493, 0.1406, 0.5628], ["O", 0.2176, 0.6689, 0.6461], ["Si", 0.9524, 0.8192, 0.7453], ["O", 0.1506, 0.5498, 0.9775], ["O", 0.8711, 0.6911, 0.8662], ["O", 0.5933, 0.4325, 0.6061], ["O", 0.6292, 0.3427, 0.772], ["O", 0.7436, 0.2274, 0.6261], ["Si", 0.2163, 0.6137, 0.5969], ["O", 0.0325, 0.9346, 0.6473], ["O", 0.1436, 0.4638, 0.5918], ["O", 0.5983, 0.2093, 0.5554], ["O", 0.7992, 0.115, 0.8946], ["O", 0.167, 0.0547, 0.537], ["O", 0.4433, 0.0519, 0.5161], ["O", 0.2529, 0.9804, 0.8574], ["Si", 0.5034, 0.8287, 0.9082], ["O", 0.9712, 0.0255, 0.9523], ["O", 0.7552, 0.7313, 0.9797], ["O", 0.3802, 0.7636, 0.8824], ["O", 0.2811, 0.4321, 0.8168], ["O", 0.1336, 0.7378, 0.8582], ["Si", 0.836, 0.9236, 0.4926], ["O", 0.8393, 0.4736, 0.9785], ["Si", 0.2297, 0.322, 0.5981], ["Si", 0.3601, 0.7002, 0.6723], ["Si", 0.9452, 0.5453, 0.7325], ["O", 0.7682, 0.9703, 0.6441], ["O", 0.6433, 0.1882, 0.4689], ["O", 0.3172, 0.2606, 0.5577], ["Si", 0.9752, 0.7103, 0.5517], ["O", 0.6492, 0.5544, 0.4386], ["O", 0.2671, 0.0261, 0.6761], ["O", 0.7871, 0.3864, 0.5553], ["O", 0.1062, 0.2922, 0.772], ["Si", 0.9018, 0.9261, 0.6158], ["Si", 0.4322, 0.7338, 0.7623], ["O", 0.5387, 0.8572, 0.752], ["O", 0.3497, 0.0102, 0.5941], ["O", 0.2382, 0.7475, 0.4386], ["Si", 0.1065, 0.008, 0.6874], ["O", 0.5221, 0.087, 0.6507], ["Si", 0.2315, 0.1034, 0.8913], ["Si", 0.6825, 0.3109, 0.586], ["O", 0.9809, 0.7572, 0.7922], ["O", 0.7525, 0.8367, 0.4582], ["Si", 0.7035, 0.2002, 0.7567], ["O", 0.8039, 0.5429, 0.7608], ["Si", 0.6628, 0.0607, 0.9191], ["O", 0.8666, 0.2115, 0.7642], ["O", 0.9521, 0.5589, 0.5299], ["O", 0.5872, 0.1778, 0.9454], ["Si", 0.3246, 0.0929, 0.5501], ["Si", 0.1313, 0.4402, 0.7942], ["Si", 0.9437, 0.1446, 0.9189], ["O", 0.3193, 0.2319, 0.8728], ["Si", 0.6563, 0.5054, 0.7824], ["O", 0.0768, 0.9166, 0.7298], ["Si", 0.5999, 0.1124, 0.5139], ["O", 0.9489, 0.6487, 0.4376], ["O", 0.3449, 0.3559, 0.634], ["O", 0.0616, 0.8181, 0.9771], ["O", 0.3341, 0.7779, 0.8016], ["O", 0.7071, 0.9645, 0.9582], ["O", 0.9374, 0.2741, 0.9501], ["O", 0.4529, 0.6323, 0.9786], ["O", 0.2725, 0.0635, 0.9407], ["O", 0.1656, 0.0555, 0.4389], ["O", 0.4416, 0.8671, 0.9553], ["Si", 0.9072, 0.3984, 0.5208], ["O", 0.513, 0.8439, 0.4387], ["O", 0.9482, 0.3992, 0.7078], ["O", 0.9405, 0.8223, 0.5158], ["O", 0.8598, 0.3669, 0.4712], ["O", 0.5445, 0.3803, 0.9793], ["O", 0.0888, 0.3609, 0.4412], ["O", 0.4234, 0.1471, 0.4372], ["O", 0.892, 0.7726, 0.5937], ["O", 0.6724, 0.5479, 0.8322], ["O", 0.9394, 0.6945, 0.7102], ["O", 0.8073, 0.899, 0.7487], ["O", 0.6312, 0.7258, 0.8992], ["O", 0.0429, 0.1565, 0.6989], ["Si", 0.3912, 0.9904, 0.6432], ["Si", 0.9926, 0.2614, 0.7347], ["O", 0.33, 0.7185, 0.722], ["O", 0.099, 0.545, 0.7552], ["O", 0.137, 0.7161, 0.5652], ["O", 0.692, 0.1631, 0.7063], ["O", 0.5556, 0.9782, 0.8896], ["Si", 0.0021, 0.6709, 0.836], ["Si", 0.2737, 0.8178, 0.8481], ["Si", 0.3515, 0.3877, 0.8615], ["O", 0.072, 0.1529, 0.887], ["O", 0.3605, 0.4539, 0.4387], ["O", 0.2424, 0.2832, 0.975], ["O", 0.378, 0.5814, 0.5871], ["O", 0.4333, 0.8329, 0.6516], ["O", 0.5234, 0.5936, 0.7664], ["Si", 0.4504, 0.4831, 0.6235], ["O", 0.6817, 0.8192, 0.8211], ["O", 0.0078, 0.2703, 0.533], ["O", 0.924, 0.0259, 0.4628], ["Si", 0.7092, 0.6935, 0.8551], ["O", 0.9276, 0.039, 0.5776], ["Si", 0.6839, 0.1093, 0.6577], ["O", 0.1157, 0.204, 0.6069], ["O", 0.4665, 0.5729, 0.6663], ["O", 0.4426, 0.4807, 0.8875], ["O", 0.0281, 0.5049, 0.8302]]}, "definitions": "The barrier for holes is the channel's valence edge less the insulator's, and that for electrons is the insulator's conduction edge less the channel's. By our own rule, the glass's valence edge passes over one filled level for every 20 anions, which in oxides usually puts it 0.2 to 0.7 eV under the highest, and with nitrogen can put it further. Its conduction edge passes over up to as many empty levels that are spread over fewer than ten atoms.", "run_times": ["r²SCAN and HSE06 on the channel's crystal in our DFT code (8 atoms): 9 s on 16 vCPUs (AMD EPYC).", "melt, quench and vibrations of the glass with PET-MAD, 6 runs (117 atoms): 2,438 to 2,602 s each on 4 vCPUs (AMD EPYC).", "r²SCAN relaxation of the glass in our DFT code, 6 runs (117 atoms): 114 to 294 s each on 16 vCPUs (AMD EPYC, Intel Xeon).", "levels of the glass in our DFT code, once with HSE06 and twice with dielectric-dependent PBE0, 6 runs (117 atoms): 205 to 374 s each on 16 vCPUs (AMD EPYC, Intel Xeon).", "melt and quench of the insulator on the channel with PET-MAD, 10 runs (243 atoms): 647 to 1,453 s each on 16 vCPUs (AMD EPYC, Intel Xeon).", "r²SCAN relaxation of the stack in our DFT code, 10 runs (243 atoms): 64 to 118 s each on 16 vCPUs (AMD EPYC, Intel Xeon)."]}